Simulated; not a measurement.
{"formula": "Ta9VO25", "space_group": "I-4", "property": "relaxed structure and formation energy", "method": {"name": "r²SCAN", "program": "dft", "known_error": "On oxides and halides in our tests, it missed measured formation enthalpies by 0.07 eV per atom and volumes by 1% on average. Its competing phases and elements may have used one too. Put on one zero, their energies agreed within 0.13 meV per atom in nine of ten, but about one magnetic run in fifty ended in another state."}, "notes": ["A learned potential took the relaxation's first steps, and DFT finished it. No distortion of lower symmetry was looked for, except any that an order of spins or orbitals brings, so the crystal may be unstable against one.", "The values with spin–orbit coupling rest on a further run, with no atom moved. All the others leave it out.", "The hull is built from a list of measured and predicted phases of these elements, in the same method. Most of those were relaxed by a learned potential and then loosely by DFT, which in a few left the potential's cell as it was.", "In our tests the cohesive energies of 22 transition metals missed by 0.4 eV per atom on average, and a compound carries its elements' errors in proportion.", "A label such as Ta1 counts that element's sites, in the structure's order.", "The formation energy is relative to bcc Ta, bcc V and O₂ molecules.", "Our list of phases has no other structure of this formula, so none was compared.", "In our tests on thirteen oxides of pentavalent V, the gap in r²SCAN was from 13% narrower than the measured one to 30% wider, and more often wider."], "values": {"formation_energy_eV_per_atom": -3.051, "energy_above_hull_meV_per_atom": 0, "cohesive_energy_eV_per_atom": 7.26, "band_gap_eV": 3.03, "gap_is_direct": false, "least_direct_gap_eV": 3.16, "density_g_per_cm3": 7.29, "volume_Å3_per_atom": 13.54, "magnetic_order": "none", "formation_energy_with_spin_orbit_eV_per_atom": -3.046, "band_gap_with_spin_orbit_eV": 3.02, "least_direct_gap_with_spin_orbit_eV": 3.14, "dimensions_of_bonding": 3, "is_polar": false, "nearest_neighbours_Å": {"V–O": 1.71, "Ta–O": 1.83}, "neighbours": {"Ta1": "6 O (2 at 1.91 and 4 at 2.00 Å) [TaO₆ octahedron]", "Ta2 and Ta3": "6 O at 1.83 to 2.27 Å [TaO₆ octahedron, uneven bonds, angles 74 to 106°]", "V": "4 O at 1.71 Å [VO₄ tetrahedron, angles 107 to 115°]", "O1, O2, O3 and O7": "2 Ta at 1.83 to 2.03 Å (172 to 180° apart)", "O4": "1 V at 1.71 Å and 1 Ta at 2.02 Å (V–O–Ta 137°)", "O5 and O6": "3 Ta (2 at 1.97 to 2.01 and 1 at 2.26 to 2.27 Å, the nearest two 149° apart)"}, "shortest_distances_of_other_pairs_Å": {"Ta–Ta": 3.37, "Ta–V": 3.48, "V–V": 3.83}, "lowest_mixture_of_other_formulas": [{"formula": "Ta2O5", "space_group": "C2/c", "share_of_atoms": 0.8, "formation_energy_eV_per_atom": -3.09, "structure_is_by_analogy": true}, {"formula": "TaVO5", "space_group": "Pnma", "share_of_atoms": 0.2, "formation_energy_eV_per_atom": -2.834, "structure_is_from": "the Materials Project"}], "energy_above_that_mixture_meV_per_atom": -12}, "structure": {"cell": {"a": 15.734, "c": 3.828}, "sites": [["Ta", "2a", 0, 0, 0], ["Ta", "8g", 0.1033, 0.2201, 0.9984], ["Ta", "8g", 0.1184, 0.6764, 0.997], ["V", "2c", 0, 0.5, 0.25], ["O", "2b", 0, 0, 0.5], ["O", "8g", 0.0114, 0.7211, 0.9954], ["O", "8g", 0.052, 0.1157, 0], ["O", "8g", 0.0563, 0.4275, 0.4885], ["O", "8g", 0.1128, 0.2524, 0.4975], ["O", "8g", 0.1475, 0.6585, 0.5024], ["O", "8g", 0.1767, 0.7833, 0.0066]], "relaxed_in": "r²SCAN", "before_relaxation": {"source": "a calculated one from the Materials Project", "space_group": "I-4", "cell": {"a": 15.754, "c": 3.833}, "sites": [["Ta", "2a", 0, 0, 0], ["Ta", "8g", 0.1032, 0.2201, 0.9986], ["Ta", "8g", 0.1186, 0.6763, 0.9964], ["V", "2c", 0, 0.5, 0.25], ["O", "2b", 0, 0, 0.5], ["O", "8g", 0.0113, 0.7212, 0.9954], ["O", "8g", 0.0522, 0.1155, 0.0001], ["O", "8g", 0.0561, 0.427, 0.49], ["O", "8g", 0.1128, 0.2525, 0.4979], ["O", "8g", 0.1476, 0.6584, 0.5014], ["O", "8g", 0.1768, 0.7832, 0.0059]]}}, "notes_on_the_results": {"notes": ["Through its 6 O, Ta1 shares corners with 6 Ta (Ta–O–Ta 178 to 180°). Through its 6 O, Ta2 shares edges with 2 Ta, and corners with 5 Ta (Ta–O–Ta 149 to 178°). Through its 6 O, Ta3 shares edges with 2 Ta, and corners with 4 Ta (Ta–O–Ta 149 to 176°) and 1 V. Through its 4 O, V shares corners with 4 Ta.", "The relaxed crystal is itself among the listed phases, one from the Materials Project, and the Materials Project or the COD lists a sample in its space group.", "No moments survive from a start with parallel spins.", "The band gap is indirect, from the zone-boundary point k = (0.5, 0.5, 0.5) to Γ. The least direct gap lies at the zone-boundary point k = (0.5, 0.5, 0). Here k is in the reciprocal axes of the conventional cell."]}, "run_times": {"relaxation_and_ground_state": ["The learned potential PET-OMat, first guess at the structure, which DFT may not use (35 atoms): 14 s on 4 vCPUs (AMD EPYC).", "r²SCAN single point, 3 runs (35 atoms): from 15 s (12 k-points) to 51 s (80 k-points) on 4 vCPUs, summing to 96 s.", "r²SCAN relaxation (35 atoms, 24 k-points, 8 steps): 1.8 min on 4 vCPUs (Intel Xeon Platinum 8259CL).", "r²SCAN single point with band energies, 3 runs (35 atoms, 24 k-points): from 18 s (bands at 48 k-points) to 22 s (bands at 37 k-points) on 16 vCPUs (AMD EPYC), summing to 60 s.", "r²SCAN+SOC single point with band energies (35 atoms, 12 k-points, bands at 10 k-points): 32 s on 16 vCPUs (AMD EPYC).", "Together these used 39 vCPU-minutes."]}}